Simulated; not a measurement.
{"formula": "Sr2C3", "space_group": "Fdd2", "property": "electric field gradients and quadrupole couplings", "method": {"name": "r²SCAN", "program": "dft", "known_error": "In our tests on 74 crystals, 83 quadrupole couplings of various elements lay typically 10% from the measured ones, and within 25% four times in five, though small ones can be far off."}, "notes": ["The gradients are for atoms at rest. Vzz is the tensor's principal value of largest size. A coupling is the size of eQVzz/h, for the isotope's tabulated quadrupole moment Q (Stone, IAEA, INDC(NDS)-0833, 2021). A site's number counts its element's sites in the structure's order.", "The remaining notes are on the crystal's structure and ground state.", "The gap in r²SCAN is typically 20 to 30% too narrow, by our tests."], "structure": {"cell": {"a": 10.447, "b": 17.592, "c": 4.109}, "sites": [["Sr", "16b", 0.1092, 0.1886, 0], ["C", "8a", 0, 0, 0.2448], ["C", "16b", 0.1037, 0.0438, 0.2431]], "relaxed_in": "r²SCAN", "starting_structure": "a guess, made by putting other elements into another crystal's structure, and relaxing or resizing it with learned potentials"}, "values": {"sites": {"Sr": {"Vzz_1e21_V_per_m2": -6.25, "asymmetry": 0.71, "Vzz_axis": "towards a neighbouring C", "isotope": "87Sr", "quadrupole_coupling_size_MHz": 46.1, "highest_NQR_line_MHz": 7.36}, "C1": {"Vzz_1e21_V_per_m2": -4.18, "asymmetry": 0.08}, "C2": {"Vzz_1e21_V_per_m2": -1.88, "asymmetry": 0.26}}}, "ground_state": {"method": "r²SCAN", "program": "dft", "energy_above_hull_meV_per_atom": 22, "magnetic_order": "none"}, "notes_on_the_results": {"notes": ["The remaining notes are on the crystal's structure and ground state.", "The crystal lies 22 meV per atom above another structure of this formula, one from our own calculations in space group C2/m."]}, "run_times": {"this_property": ["r²SCAN single point with electric field gradients (10 atoms, 225 k-points): 12 s on 4 vCPUs (AMD EPYC)."]}}